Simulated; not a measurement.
{"formula": "Na2CdNiF6", "space_group": "P2_1/c", "property": "altermagnetism and spin splitting", "method": {"name": "r²SCAN+U (U = 2.4 eV on Ni)", "program": "dft", "known_error": "Its classing of a given order agreed with a second analysis for all 137 antiferromagnets in our tests, and r²SCAN overstated the largest splitting by 40% in the one metal that we set against photoemission (Yang et al., arXiv:2405.12575)."}, "notes": ["These values belong to the calculated collinear order, which may well not be the real one, and another order would have others.", "The remaining notes are on the crystal's structure and ground state.", "In our tests on five chlorides and bromides, the gap in r²SCAN with a U was up to 1.5 eV too narrow. We have tested no fluoride, whose gap may be several eV too narrow.", "r²SCAN+U can choose the wrong magnetic order, or give one to a crystal that really has none."], "caution": "Some of these results are doubtful; see the notes after them.", "values": {"is_altermagnet": true, "largest_spin_moment_within_a_sphere_μB": 1.75, "wave_type": "d", "mean_splitting_in_the_top_1_eV_of_filled_states_eV": 0.012, "mean_splitting_in_the_bottom_1_eV_of_empty_states_eV": 0.009, "largest_splitting_in_those_filled_states_eV": 0.064, "is_clearly_below_other_sorts_of_order": false, "best_other_order_less_best_altermagnet_meV_per_magnetic_atom": -0.2}, "structure": {"cell": {"a": 5.486, "b": 5.752, "c": 9.615, "beta": 124.32}, "sites": [["Na", "4e", 0.2694, 0.0641, 0.7494], ["Cd", "2a", 0, 0, 0], ["Ni", "2d", 0.5, 0, 0.5], ["F", "4e", 0.1388, 0.0575, 0.265], ["F", "4e", 0.2662, 0.6821, 0.0628], ["F", "4e", 0.3962, 0.2075, 0.0707]], "relaxed_in": "r²SCAN+U (U = 2.4 eV on Ni)", "starting_structure": "a calculated one from the Alexandria database"}, "ground_state": {"method": "r²SCAN+U", "program": "dft", "energy_above_hull_meV_per_atom": 20, "magnetic_order": "antiferromagnetic"}, "notes_on_the_results": {"notes": ["In the calculated order, spins are parallel out to 5.49 Å, and opposed in all of the Ni–Ni pairs at 5.60 Å and in all at 5.63 Å. The real crystal's pattern can be another.", "It is an altermagnet, of d-wave type. No translation or inversion takes one spin's atoms to the other's, but a twofold screw rotation does. So the two spins' bands are split, with a sign that changes across two surfaces through Γ. Of the orders that were searched, the best that isn't an altermagnet lies within 0.5 meV per Ni of it, which is too close to rank. That compares the best order of each sort on the structure and k-points of the search's rougher runs, and so leaves out what each gains by relaxing. An order that alternates from cell to cell is no altermagnet. For each of the 7 distinct ways to double the cell, the one that is most like this order was also run, with no atom moved from this order's own relaxed structure. The lowest of those, which alternates across the (1 1 −1) planes, lies within 0.5 meV per Ni of it, which is too close to rank. The energy that is given for the best other order counts the lowest of the doubled cells too.", "The splittings leave out spin–orbit coupling, and are between each band and the same band of the other spin at its k-point. A mean splitting is over a mesh of 251 k-points that is skewed to keep off the planes where symmetry allows no splitting. The largest splitting found in the top 1 eV of the filled states is 0.064 eV, between −0.49 and −0.43 eV from the valence top, at a point near k = (0.25, 0.42, 0.25). Bands are paired in order of energy, which understates a splitting where they cross. Here k is in the reciprocal axes of the conventional cell."]}, "run_times": {"this_property": ["r²SCAN+U single point with band energies (20 atoms, 150 k-points, bands at 125 k-points, spin-polarised): 86 s on 16 vCPUs (Intel Xeon).", "r²SCAN+U single point, 8 runs (spin-polarised): from 21 s to 62 s (both of those: 40 atoms, 48 k-points) on 16 vCPUs (Intel Xeon), summing to 5.6 min.", "Together these used 1.9 vCPU-hours."]}}